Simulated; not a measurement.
{"formula": "Y2Rh3Ga", "space_group": "R-3m", "property": "optical response and colour of a metal", "method": {"name": "r²SCAN", "program": "dft", "known_error": "In our tests on 21 metals, its reflectance near 633 nm missed the measured one by 4 percentage points in the median, but by 19 to 28 in copper, TiN and AuAl₂, and in an earlier test by 38 in VN."}, "notes": ["The spectrum is that of independent particles, without local fields or spin–orbit coupling. The free electrons' damping isn't calculated, but taken as 0.1 eV. The transitions between bands are smeared by 0.1 eV, and their lifetimes, which would smooth peaks and dips, are left out.", "A reflectance is a flat surface's at normal incidence, and the colour is that of its mirror reflection in daylight. They and ε are means over polarisations. The film is free-standing and has that mean ε, and the sunlight is AM1.5G. The sphere is far smaller than the wavelength, and a value for a range is a mean over photon energy.", "The lowest plasmon is taken as the first energy at which ε₁ rises through zero with an ε₂ under 2, or under 5 if that zero is sharp. The strongest peak of energy loss can lie far higher. Over 8 eV ε₁ often grazes zero, so the plasmon can be many eV wide, and another zero could have counted. Its energy hasn't been tested against measurement."], "values": {"unscreened_plasma_energy_of_free_electrons_eV": 3.92, "least_unscreened_plasma_energy_over_polarisations_eV": 3.35, "polarisation_of_plasmon_and_onset": "along c", "lowest_plasmon_eV": 11.61, "interband_onset_eV": null, "reflectance_percent": {"450 nm": 61, "550 nm": 58, "633 nm": 58, "650 nm": 59}, "permittivity_at_633_nm": {"ε1": -1.7, "ε2": 25}, "interband_ε2": {"0.5 eV": 42, "0.75 eV": 28, "1 eV": 31, "1.25 eV": 38, "1.5 eV": 35, "2 eV": 24, "3 eV": 12, "5 eV": 6.8}, "plasmonic_quality_−ε1/ε2_at_633_nm": 0.07, "colour_CIELAB": {"L*": 81, "a*": 0, "b*": -2, "C*": 2}, "sunlight_absorbed_by_an_opaque_piece_percent": 40, "daylight_through_a_10_nm_film_percent": 18, "width_of_hyperbolic_range_eV": 0.0, "absorption_of_a_small_sphere_in_water_um2_per_um3": {"400 to 700 nm": 14, "700 to 1350 nm": 3.9}, "mean_interband_ε2_from_800_to_2500_nm": 34}, "structure": {"cell": {"a": 5.589, "c": 11.795}, "sites": [["Y", "6c", 0, 0, 0.3695], ["Rh", "9d", 0.5, 0, 0.5], ["Ga", "3a", 0, 0, 0]], "relaxed_in": "r²SCAN", "starting_structure": "a calculated one from the Open Quantum Materials Database"}, "ground_state": {"method": "r²SCAN", "program": "dft", "energy_above_hull_meV_per_atom": 0, "magnetic_order": "none"}, "notes_on_the_results": {"notes": ["The free electrons' plasma energy is 3.92 eV (3.3 across c and 4.9 along c). The plasmon is given for light polarised along c, where the crystal conducts best. That polarisation's ε₁ first rises through zero at 1.02 eV, but with an ε₂ of 36 that is too damped to count as a plasmon. The lowest zero that is sharp, or has little loss, is the plasmon at 11.61 eV.", "Up to 8 eV, the mean ε₂ of the transitions between bands has a local peak of 39 at 1.3 eV. For light polarised along c, the ε₂ of the transitions between bands is already over 1 at 0.3 eV, the lowest energy that is looked at, so no onset is given. A clear window, in which it stays under 1 just above the plasmon, is looked for only where the plasmon lies under 5 eV.", "At 633 nm, by axis, ε is 1.9 + 23i across c and −8.9 + 28i along c. Depending on the polarisation, it reflects 55% across c and 65% along c, a contrast of 10 points.", "The absorption of a small sphere of it in water has no strong, clear peak between 0.5 and 5 eV, but rises to 72 μm² per μm³ by 5 eV. The sphere's plasmon needs ε₁ near −3.5 and a small ε₂.", "From 1.78 eV to 2.36 eV, ε₁ is negative for one polarisation and positive for another, and that is the widest of several such stretches. But to count as hyperbolic it has to be larger in size than ε₂ in both, and no such range is 0.05 eV wide. Within that stretch it comes nearest at 2.12 eV, where ε is 2.7 + 24i across c and −8.4 + 23i along c."]}, "run_times": {"this_property": ["r²SCAN single point with independent-particle optics (6 atoms, 676 k-points, 338-point k-mesh for the optics, 102 bands, k·p interpolation between the k-points): 47 s on 4 vCPUs (AMD EPYC)."]}}